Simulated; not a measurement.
{"formula": "BaBAsO5", "space_group": "P3_121", "property": "surface energy and band edges", "of": {"face": "(2 1 -3 0)", "terminations": ["O, with O (out of BaAsO) at 0.44 Å, O at 0.80 Å, O at 1.21 Å, Ba2BAs2O at 1.41 Å, BO (out of BO2) at 1.64 Å and 2 O at 1.78 Å beneath it as cut", "O (out of BO2), with O at 0.66 Å, BaAs (out of BaAsO) at 1.18 Å, BO2 at 1.38 Å and O at 1.70 Å beneath it as cut"]}, "method": {"name": "r²SCAN on a slab", "program": "dft"}, "notes": ["The cut isn't flat, but goes round some atoms.", "The cut breaks 11.6 Ba–O (2.65 to 3.00 Å) and 2.9 B–O (1.52 Å) bonds per nm², for the two new faces together.", "The slab's two sides differ, so its energy and stress are their means, and any pair of numbers is in the order of the terminations.", "The slab is bare and stoichiometric. A learned potential (PET-OMat) chose its cut.", "The remaining notes are on the crystal's structure and ground state.", "The gap in r²SCAN is typically 20 to 30% too narrow, by our tests."], "caution": "Some of these results are doubtful; see the notes after them.", "structure": {"cell": {"a": 7.32, "c": 7.122}, "sites": [["Ba", "3a", 0.3905, 0, "1/3"], ["B", "3a", 0.9037, 0, "1/3"], ["As", "3b", 0.3951, 0, "5/6"], ["O", "3b", 0.9715, 0, "5/6"], ["O", "6c", 0.1438, 0.3225, 0.023], ["O", "6c", 0.1508, 0.5845, 0.3151]], "relaxed_in": "r²SCAN", "starting_structure": "a measured one from the Crystallography Open Database", "slab": {"atoms": 192, "thickness_A": 19.2, "surface_cell": {"a": 7.12, "b": 19.37, "gamma": 90.0}}}, "values": {"mean_surface_energy_J_per_m2": null, "ionisation_energy_eV": null, "electron_affinity_eV": null}, "ground_state": {"method": "r²SCAN", "program": "dft", "energy_above_hull_meV_per_atom": 0, "magnetic_order": "none"}, "notes_on_the_results": {"notes": ["As cut, the slab has an electric field inside, from a polar cut or from charge that passes between its sides, and it wasn't relaxed. Another termination of this face needn't have one. Such a field tilts a slab's levels, and makes its energy depend on its thickness. So its figures are unreliable, and none is given as a value.", "The remaining notes are on the crystal's structure and ground state.", "The crystal's relaxation began in space group P3_1 with 24 atoms in the primitive cell, and ended within 0.03 Å of the higher symmetry of space group P3_121."], "on_the_method": {"known_error": "None applies, since it gives no value."}}, "run_times": {"this_property": ["The learned potential PET-OMat, first guess at the structure, which DFT may not use (24 atoms): 9 s on 4 vCPUs (AMD EPYC).", "The learned potential PET-OMat, screening and relaxations of candidate slabs, 3 runs (at most 128 atoms): from 2.2 min (1 face) to 9.8 min (12 faces) on 16 vCPUs, summing to 16 min.", "r²SCAN relaxation in a fixed cell, 5 runs (cell with vacuum): from 44 s (48 atoms, 9 k-points, 7 steps) to 3.0 min (192 atoms, 3 k-points, 6 steps) on 16 vCPUs (AMD EPYC), summing to 9.1 min.", "r²SCAN relaxation in a fixed cell (72 atoms, 9 k-points, cell with vacuum, 6 steps): 6 s on one H100 GPU.", "r²SCAN single point, 12 runs (cell with vacuum): from 16 s (48 atoms, 9 k-points) to 12 min (192 atoms, 24 k-points) on 16 vCPUs, summing to 41 min.", "r²SCAN single point, 5 runs: from 18 s (24 atoms, 36 k-points) to 7.7 min (24 atoms, 720 k-points) on 4 vCPUs, summing to 9.8 min.", "r²SCAN single point, 3 runs: from 4 s (72 atoms, 9 k-points, cell with vacuum) to 7 s (24 atoms, 672 k-points) on one H100 GPU, summing to 17 s.", "r²SCAN single point with band energies, 3 runs (cell with vacuum): from 1.8 min (72 atoms, 9 k-points, bands at 20 k-points) to 9.4 min (192 atoms, 6 k-points, bands at 11 k-points) on 16 vCPUs (AMD EPYC), summing to 15 min.", "r²SCAN single point with band energies, 2 runs (24 atoms, bands at 1 k-point): 9 s (3×3×3 k-mesh) and 10 s (18 k-points) on 4 vCPUs.", "HSE06 single point with band energies (24 atoms, 18 k-points, bands at 2 k-points): 34 s on 16 vCPUs (AMD EPYC).", "HSE06 single point, 2 runs (cell with vacuum): 8.9 min (48 atoms, 4 k-points) and 14 min (72 atoms, 2 k-points) on 16 vCPUs (AMD EPYC).", "HSE06 single point (120 atoms, 2 k-points, cell with vacuum): 24 min on 32 vCPUs (AMD EPYC).", "Together these used 42 vCPU-hours and 23 s of an H100.", "These runs were for 5 cuts of its faces together."]}}